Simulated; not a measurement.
{"property": "binding energies and charge levels of a defect pair", "host": "orthorhombic Si₂N₂O", "formula": "Si2N2O", "space_group": "Cmc2_1", "defect": "B on a site of Si next to a vacancy of O", "symbol": "B_Si–v_O", "method": "The defects' values and the gaps are calculated by DFT, and not measured. The main ones are the hybrid HSE06's, with PBE0's and r²SCAN's beside them where those were obtained. The program is the DFT code, a plane-wave PAW code, at 420 eV, with one mean-value k-point in each supercell. In every functional the cell is held at r²SCAN's lattice, and the host's sites and the distances between them are r²SCAN's. At each charge r²SCAN relaxed many starts in the small cell (sites, bonds made or broken, spins and random moves), and the best of those in the main cell. HSE06 then relaxed the best few at the charges that might be stable, with further starts where a carrier might settle on one atom. PBE0, whose gap is wider, relaxed HSE06's lowest states again. Charged cells have Kumagai and Oba's correction (Phys. Rev. B 89, 195205), by our own code, with the static permittivity. Band edges are the perfect crystal's in the same functional, a hybrid's from a coarse mesh plus r²SCAN's change to a fine one, and they aren't shifted to the measured gap. As a check of the size, r²SCAN's lowest structures were relaxed again in the large cell. There is no spin–orbit coupling, dispersion term or vibrational energy. Each run's spin is collinear and fixed. Open shells with no net spin were tried only on dangling bonds in a covalent crystal, or where some moments had turned over by themselves. Holes on separate anions were mostly tried only with parallel spins, so their net spin is undecided.", "known_error": "Against 60 measured levels of pairs, most of them in Si and none a deep one in an oxide, this method's HSE06 missed by 0.09 eV on average and by at most 0.42, so close levels or spins may be in the wrong order, and 14 of the 60 came out metastable or at or beyond a band's edge. Against 18 measured binding energies HSE06 missed by 0.21 eV on average and by at most 0.74, nearly always binding too strongly. Other functionals' values weren't checked against measurements. Levels in wide-gap oxides and nitrides are probably less sure, since they move with the share of exact exchange. The large cell moved about 95% of r²SCAN's levels and bindings by 0.09 eV or less, though it tends to move a layered host's further. Searching 61 defects again, with three times the random moves, found a lower state in HSE06 for 5 of them, by 0.2 to 0.5 eV, and at 7 of 183 stable charges.", "definitions": "The two parts are nearest neighbours of their kinds of site, and an interstitial lies beside its partner or on an atom beside it. A binding energy is the separate parts' energy less the pair's, so it's positive where they attract. At a fixed charge the parts share it in the cheapest way that their counted states allow, which may leave a hole (h⁺) or an electron (e⁻) to the crystal. At a given Fermi level each has its own stable charge, and electrons come and go at that level. A neutral defect is the lowest of its neutral state and its charged ones with their carriers given to the crystal, at the band's edge or self-trapped. Each charge has the lowest sites, shape and spin that were found for it, so a level may join states on unlike sites. Levels are thermodynamic. Stable charges, structures and unlabelled values are HSE06's. A level at or just beyond an edge is of a localised state, and may lie inside the real gap, above all where HSE06's is too narrow. Another functional's values are for the same charges, from its own valence band, and may lie outside its own gap. They're left out where no such state was obtained in it, or its lowest isn't counted. A state isn't counted if a carrier has over 30% of its weight spread on the far half of the atoms, so shallow, hydrogen-like levels are missing, and such a donor or acceptor shows as charged across the gap. Nor is one in which the host breaks down at an extreme charge, by joining its anions with more holes than the parts bring or by further atoms leaving their sites, though most that have a milder charge's shape do count, as do most pairs with v_O at +2. Such states weren't searched in full. A state's energy is its cell's less the perfect cell's, with its electrons exchanged at the valence band's top and no reservoir for its atoms. Its nearest atoms are in Å from its middle. An atom's moment is the spin in its share of the cell, which can be a neighbour's dangling bond's. A small v is a vacancy.", "notes_with_values_in_HSE06_unless_they_name_another_method": ["Some of these results are doubtful; see the notes after them."], "band_gap_eV": {"HSE06": 6.61, "PBE0": 7.36, "r2SCAN": 5.61}, "binding_energies": {"at_fixed_charge": [{"reaction": "B_Si(-1) + v_O(+2) → B_Si–v_O(+1)", "binding_eV": {"HSE06": 4.21, "PBE0": 4.21, "r2SCAN": 4.17, "r2SCAN_in_the_large_cell": 4.14}}, {"reaction": "B_Si(0) + v_O(0) → B_Si–v_O(0)", "binding_eV": {"HSE06": 2.96, "PBE0": 2.97, "r2SCAN": 2.81, "r2SCAN_in_the_large_cell": 2.8}}, {"reaction": "B_Si(-1) + v_O(0) → B_Si–v_O(-1)", "binding_eV": {"HSE06": 0.14, "PBE0": 0.14, "r2SCAN": 0.12, "r2SCAN_in_the_large_cell": 0.11}}], "by_fermi_level_in_HSE06": [{"fermi_level": "the valence band's top", "reaction": "B_Si(+1) + v_O(+2) + 2 e⁻ → B_Si–v_O(+1)", "binding_eV": {"HSE06": 2.85}}, {"fermi_level": "mid-gap", "reaction": "B_Si(-1) + v_O(0) → B_Si–v_O(0) + e⁻", "binding_eV": {"HSE06": 0.75}}, {"fermi_level": "the conduction band's bottom", "reaction": "B_Si(-1) + v_O(-2) → B_Si–v_O(-1) + 2 e⁻", "binding_eV": {"HSE06": -1.06}}], "between_neutral_defects_in_HSE06": {"binding_eV": {"HSE06": 2.96}, "with_their_carriers_in_the_crystal": []}, "further_apart_in_r2SCAN": {"charge": 1, "about": "Some pairings beyond nearest neighbours, on the nearest pair's kinds of site, each relaxed once at its spin, with no search. A negative energy means that it's bound more strongly.", "pairings": [{"sites_apart_Å": 3.34, "energy_above_the_nearest_pair_eV": {"r2SCAN": 2.83}}, {"sites_apart_Å": 3.69, "energy_above_the_nearest_pair_eV": {"r2SCAN": 2.71}}, {"sites_apart_Å": 3.69, "energy_above_the_nearest_pair_eV": {"r2SCAN": 2.84}}, {"sites_apart_Å": 3.76, "energy_above_the_nearest_pair_eV": {"r2SCAN": 2.81}}, {"sites_apart_Å": 4.0, "energy_above_the_nearest_pair_eV": {"r2SCAN": 2.69}}]}}, "stable_charges_in_HSE06": [1, 0, -1], "charge_transition_levels": [{"transition": "(+1/0)", "above_valence_band_eV": {"HSE06": 2.82, "PBE0": 3.21, "r2SCAN": 2.06, "r2SCAN_in_the_large_cell": 2.05}, "below_conduction_band_in_HSE06_eV": 3.78}, {"transition": "(0/-1)", "above_valence_band_eV": {"HSE06": 3.91, "PBE0": 4.3, "r2SCAN": 3.29, "r2SCAN_in_the_large_cell": 3.28}, "below_conduction_band_in_HSE06_eV": 2.7}], "levels_at_or_just_beyond_an_edge_in_HSE06": [{"transition": "(-1/-3)", "above_valence_band_eV": {"HSE06": 6.94, "r2SCAN": 6.22}, "below_conduction_band_in_HSE06_eV": -0.33}], "parts_alone": {"B_Si": {"stable_charges_in_HSE06": [1, 0, -1], "charge_transition_levels": [{"transition": "(+1/0)", "above_valence_band_eV": {"HSE06": 0.27, "PBE0": 0.65, "r2SCAN": -0.18, "r2SCAN_in_the_large_cell": -0.19}, "below_conduction_band_in_HSE06_eV": 6.33}, {"transition": "(0/-1)", "above_valence_band_eV": {"HSE06": 1.09, "PBE0": 1.47, "r2SCAN": 0.6, "r2SCAN_in_the_large_cell": 0.6}, "below_conduction_band_in_HSE06_eV": 5.52}]}, "v_O": {"stable_charges_in_HSE06": [2, 0, -1, -2], "charge_transition_levels": [{"transition": "(+2/0)", "above_valence_band_eV": {"HSE06": 1.33, "PBE0": 1.72, "r2SCAN": 0.65, "r2SCAN_in_the_large_cell": 0.65}, "below_conduction_band_in_HSE06_eV": 5.28}, {"transition": "(0/-1)", "above_valence_band_eV": {"HSE06": 5.75, "PBE0": 6.15, "r2SCAN": 5.02, "r2SCAN_in_the_large_cell": 5.03}, "below_conduction_band_in_HSE06_eV": 0.86}, {"transition": "(-1/-2)", "above_valence_band_eV": {"HSE06": 6.27, "PBE0": 6.66, "r2SCAN": 5.6, "r2SCAN_in_the_large_cell": 5.62}, "below_conduction_band_in_HSE06_eV": 0.34}], "levels_of_metastable_charges_between": [{"transition": "(+2/+1)", "above_valence_band_eV": {"HSE06": 1.67, "PBE0": 2.07, "r2SCAN": 0.87, "r2SCAN_in_the_large_cell": 0.88}, "below_conduction_band_in_HSE06_eV": 4.93}, {"transition": "(+1/0)", "above_valence_band_eV": {"HSE06": 0.99, "PBE0": 1.37, "r2SCAN": 0.43, "r2SCAN_in_the_large_cell": 0.42}, "below_conduction_band_in_HSE06_eV": 5.62}]}}, "states": [{"method": "HSE06", "charge": 2, "stable_for_fermi_levels_eV": null, "net_spin_μB": 1, "structure": "One B lies 0.68 Å from a 4-fold site of Si, with 3 N at 1.44 to 1.54 Å. A 2-fold site of O is empty, 2.30 Å from the B. Its largest moments, in μB, are 0.65 on N.", "energy_eV": {"HSE06": 1049.252}, "of_which_Kumagai_Oba_correction_eV": 0.811}, {"method": "HSE06", "charge": 1, "stable_for_fermi_levels_eV": [0.0, 2.82], "net_spin_μB": 0, "structure": "One B lies 0.64 Å from a 4-fold site of Si, with 3 N at 1.47 to 1.48 Å. A 2-fold site of O is empty, 2.26 Å from the B.", "energy_eV": {"HSE06": 1048.572}, "of_which_Kumagai_Oba_correction_eV": 0.152, "nearest_atoms": ["B 1.10 -0.22 -0.14", "N 1.39 1.02 0.59", "N 0.99 -0.27 -1.61", "N 0.97 -1.50 0.59", "Si -3.22 -0.20 -0.15"]}, {"method": "HSE06", "charge": 0, "stable_for_fermi_levels_eV": [2.82, 3.91], "net_spin_μB": 1, "structure": "One B lies 0.61 Å from a 4-fold site of Si, with 3 N at 1.47 to 1.48 Å. A 2-fold site of O is empty, 2.24 Å from the B. Its largest moments, in μB, are 0.65 on Si.", "energy_eV": {"HSE06": 1051.396}, "of_which_Kumagai_Oba_correction_eV": 0, "nearest_atoms": ["B 1.09 -0.22 -0.14", "N 1.41 1.02 0.59", "N 0.99 -0.28 -1.61", "N 0.98 -1.50 0.60", "Si -2.66 -0.10 -0.11"]}, {"method": "HSE06", "charge": -1, "stable_for_fermi_levels_eV": [3.91, 6.61], "net_spin_μB": 0, "structure": "One B lies 0.52 Å from a 4-fold site of Si, with 3 N at 1.48 to 1.49 Å. A 2-fold site of O is empty, 2.14 Å from the B.", "energy_eV": {"HSE06": 1055.306}, "of_which_Kumagai_Oba_correction_eV": 0.356, "nearest_atoms": ["B -1.04 -0.22 -0.14", "Si 2.27 -0.04 -0.08", "N -1.44 1.01 0.59", "N -1.02 -0.28 -1.62", "N -1.01 -1.51 0.60"]}, {"method": "HSE06", "charge": -2, "stable_for_fermi_levels_eV": null, "net_spin_μB": 1, "structure": "One B lies 0.93 Å from a 4-fold site of Si, with 3 N at 1.54 to 1.56 Å. A 2-fold site of O is empty, 2.55 Å from the B. Its largest moments, in μB, are 0.58 on B.", "energy_eV": {"HSE06": 1062.537}, "of_which_Kumagai_Oba_correction_eV": 1.236}, {"method": "HSE06", "charge": -3, "stable_for_fermi_levels_eV": null, "net_spin_μB": 0, "structure": "One Si lies 0.91 Å from a 2-fold site of O, with 2 N at 1.84 to 1.94 Å, 1 Si at 2.33 Å and 1 B at 2.34 Å. One B lies on a 4-fold site of Si, with 3 N at 1.58 to 1.62 Å and 1 Si at 2.34 Å. A 4-fold site of Si is empty, 1.00 Å from the Si and 3.08 Å from the B. Those two atoms are 2.34 Å apart.", "energy_eV": {"HSE06": 1069.182}, "of_which_Kumagai_Oba_correction_eV": 2.536}], "search": {"charges_tried": [-3, -2, -1, 0, 1, 2], "r2SCAN_relaxations_in_the_small_cell": 247, "r2SCAN_relaxations_in_the_main_cell": 33, "HSE06_relaxations": 19}, "host_crystal": {"lattice": "relaxed in r²SCAN", "primitive_cell_Å": ["0.0000 0.0000 4.8561", "4.4422 2.7507 0.0000", "-4.4422 2.7507 0.0000"], "atoms_Å": ["Si -2.8714 3.5795 4.8557", "Si 2.8714 1.9219 2.4276", "Si 2.8714 3.5795 4.8557", "Si -2.8714 1.9219 2.4276", "O 0.0000 1.1598 0.2482", "O 0.0000 4.3416 2.6763", "N -2.5025 3.4336 3.1812", "N 2.5025 2.0679 0.7531", "N 2.5025 3.4336 3.1812", "N -2.5025 2.0679 0.7531"], "static_permittivity_in_r2SCAN_xx_yy_zz": [5.3, 6.1, 6.4], "supercells": {"small": {"atoms": 80, "nearest_image_Å": 10.4}, "main": {"atoms": 160, "nearest_image_Å": 13.5, "matrix": [[-2, 2, 1], [-2, -2, -1], [0, -2, 1]], "k_point": [0.23, 0.27, -0.25]}, "large": {"atoms": 320, "nearest_image_Å": 17.2}}}, "notes_on_the_results": {"notes_with_values_in_HSE06_unless_they_name_another_method": ["B_Si–v_O(-3) has more of the host's atoms off their sites than at +1, so its further carriers may be held by the rearranged host as much as by the defect.", "B_Si–v_O(-3) has a charge correction of 2.5 eV, so its energy is less sure."]}, "run_times": ["search of many r²SCAN relaxations, four at a time, in the small cell, 10 runs (79 to 80 atoms): 474 to 1,021 s each on 16 vCPUs (AMD EPYC).", "r²SCAN relaxation, in the main cell, 39 runs: 28 to 168 s each on 8 vCPUs (AMD EPYC, Intel Xeon).", "HSE06 band edges, in the primitive cell (10 atoms): 25 s on 32 vCPUs (AMD EPYC).", "r²SCAN band edges, in the primitive cell, 2 runs (10 atoms): 5 to 22 s each on 32 vCPUs (AMD EPYC).", "HSE06 relaxation, in the main cell, 20 runs: 6 to 21 s each on one H100.", "r²SCAN relaxation, in the large cell, 4 runs: 4 to 7 s each on one H100.", "PBE0 relaxation, in the main cell, 4 runs: 5 to 7 s each on one H100.", "PBE0 band edges, in the primitive cell (10 atoms): 18 s on 32 vCPUs (AMD EPYC)."]}